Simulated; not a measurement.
{"material": "amorphous SiO₂/largely crystalline HfO₂ with an oxide layer of 75% Te and 25% Sr", "family": "dipole layers between amorphous silica and largely crystalline hafnia", "design": {"dopant": "Sr", "codopant": "Te", "share": 75}, "added_cations_1e14_per_cm2": {"Sr": 1.81, "Te": 5.44}, "method": "Learned potentials made this structure. NEP89 quenched the two films, and PET-MAD relaxed them, and then, with every mass set to 25 u, melted the middle of the stack at 5000 K, held it at 3200 K for 4.5 ps, cooled it to 1400 K in 9 ps and then to 100 K, and relaxed it. r²SCAN at 500 eV (PAW, Γ point, dipole correction) then relaxed it for up to 12 steps, towards 0.12 eV/Å. Atoms tagged 0 stayed where the potentials put them, and those tagged 2 moved as one body. The undoped stacks' and crystalline oxides' values were calculated beforehand in the DFT code, with the same PAW files. A threshold shift is the vacuum step of a blank, which is the same stack with a layer of HfO₂, less this stack's.", "check_against_measurements": "This method missed its check: for six elements, differences between mean shifts were 0.32 V off, where 0.25 was allowed and predicting no change gives 0.44. That supports a large change's direction, and not its size. The other quantities are unchecked. Measured with Sr alone, in other stacks: the most negative of five caps of unknown dose (Kirsch et al., Applied Physics Letters, 2008), whose shifts were 0.25 to 0.6 V in size (Sivasubramani et al., VLSI Symposium 2007). No measured shift was compared for Te.", "limits": "There is no silicon channel, gate metal or fixed charge, and the layer was put at the interface by hand. The potentials have no explicit long-range electrostatics. PET-MAD's energies favour large dipoles more than r²SCAN's do, so it probably exaggerates differences between layers. The slab's free faces can set its gap. The melt's height is fixed by an assumed volume for each oxide, which the added thickness mostly repeats.", "note": "This is one small glass. Its step scatters from glass to glass by 0.6 to 1.2 V, depending on the layer, so only the mean of many is a prediction. A state's shares are as the DFT code divides it among the atoms, and another division would give other shares.", "zero_of_the_shifts": "The blank only adds HfO₂ to HfO₂, which should shift nothing, yet its vacuum step lies 0.26 ± 0.05 V from that of the stack with no layer, for an unknown cause. So the zero of these shifts is unsure by about that much, and those from the blank were mostly more negative than the measured ones.", "threshold_shift_of_all_cells_V": {"mean": -0.873, "standard_error": 0.079, "cells": 127, "mean_from_the_stack_with_no_layer": -0.61}, "r2SCAN": {"vacuum_step_hafnia_less_silica_eV": -1.005, "slab_gap_eV": 3.269, "highest_filled_state_shares": {"O": 0.94, "Si": 0.04, "Hf": 0.0, "Te": 0.0, "Sr": 0.01}, "lowest_empty_state_shares": {"O": 0.47, "Si": 0.01, "Hf": 0.02, "Te": 0.48, "Sr": 0.02}, "threshold_shift_V": 0.458, "largest_force_left_eV_per_angstrom": 1.469, "dopants": {"Sr": {"effective_coordination_number": 4.78, "oxygen_bond_angstrom": 2.489, "share_of_its_oxygens_on_Si": 0.44, "share_of_its_oxygens_on_Hf": 0.33}, "Te": {"effective_coordination_number": 3.16, "oxygen_bond_angstrom": 1.922, "share_of_its_oxygens_on_Si": 0.39, "share_of_its_oxygens_on_Hf": 0.39}}, "Si_O_Si_bridges": 43, "oxygens_on_one_Si": 10, "O_O_bonds": 0}, "structure_from_the_learned_potentials": {"cell_angstrom": [10.5, 10.5, 30.0], "elements": "O O Si Si O O O O O Si O O O Si Si Si O O Si O Si O O Si O Si O Si O O O O O O O Si Si O Si O Si Si Si O O O Si Si O Si O O O O Si O O Si O O O O O O Si O O O O O Si O Hf O O O O Hf Hf Hf O O O O O Hf O Hf O Hf O O O O Hf Hf O O Hf O O O Hf Hf Hf O O O O Hf O O Hf O O Hf Hf O O O O O O O O Hf O Hf O O O O Hf O O O Hf Hf O Hf O O Hf O O Te O O O Te O Sr O O O O O Te Te Te O Sr O Te O O", "tags": "0101110001010011111010110011101101100000001000010100000110111011010100112212122211112121211122221212111212221122211211221221111211121221222112121111111111111111111111", "positions_angstrom": [[4.548, 9.423, 6.363], [9.672, 3.416, 9.512], [1.286, 8.733, 8.972], [0.696, 3.012, 9.818], [3.897, 4.279, 12.874], [3.664, 0.564, 10.483], [8.358, 1.677, 8.533], [8.595, 7.397, 7.826], [8.01, 4.345, 7.638], [5.094, 6.948, 10.036], [7.079, 8.586, 5.873], [9.679, 3.197, 12.994], [4.397, 6.359, 8.75], [4.321, 5.8, 7.253], [3.338, 9.541, 10.866], [4.961, 4.286, 11.626], [6.658, 7.072, 9.673], [8.436, 7.686, 12.513], [9.947, 7.266, 13.047], [0.946, 1.65, 8.515], [8.227, 7.246, 9.37], [2.76, 8.645, 8.284], [5.972, 1.371, 9.779], [9.906, 10.134, 13.406], [8.089, 6.135, 5.647], [7.242, 4.876, 6.294], [4.352, 8.357, 10.384], [4.415, 1.846, 9.826], [3.61, 9.446, 12.523], [6.336, 0.711, 5.391], [1.769, 9.277, 10.452], [6.418, 3.872, 11.983], [6.229, 2.314, 7.43], [4.066, 3.378, 15.332], [9.256, 2.432, 18.705], [0.662, 1.818, 6.904], [0.393, 9.435, 6.297], [3.767, 2.085, 8.365], [6.037, 2.273, 5.833], [2.039, 2.406, 6.328], [8.977, 3.139, 8.102], [6.831, 1.205, 8.431], [0.514, 2.418, 12.862], [0.237, 0.528, 5.998], [6.647, 10.227, 7.81], [4.456, 2.57, 5.692], [3.451, 2.866, 6.948], [8.065, 8.995, 11.575], [1.895, 8.942, 5.856], [0.195, 6.06, 10.232], [9.952, 2.892, 6.819], [6.951, 3.549, 5.321], [3.434, 4.455, 7.23], [9.718, 8.455, 5.704], [8.378, 7.651, 6.239], [5.61, 5.363, 14.734], [1.117, 4.699, 9.946], [3.227, 8.516, 6.71], [0.459, 0.839, 13.388], [1.944, 3.561, 16.998], [1.628, 3.03, 14.006], [3.613, 6.975, 6.383], [4.232, 3.258, 10.571], [5.879, 10.283, 13.976], [6.135, 9.835, 6.313], [9.072, 6.002, 9.991], [0.512, 7.299, 9.149], [0.2, 8.708, 13.336], [0.296, 9.447, 7.91], [5.799, 5.492, 6.687], [4.207, 4.733, 14.361], [1.064, 2.379, 11.272], [1.497, 0.181, 23.149], [5.332, 8.935, 22.67], [9.227, 7.139, 20.79], [0.129, 0.185, 24.622], [1.246, 7.21, 20.96], [9.334, 1.93, 24.249], [1.496, 7.181, 23.148], [9.334, 8.929, 24.252], [2.786, 7.198, 17.135], [9.243, 0.317, 20.568], [6.481, 0.049, 21.002], [0.285, 6.513, 11.839], [5.377, 7.184, 24.628], [2.506, 3.662, 19.159], [8.189, 0.18, 24.677], [7.809, 7.213, 19.343], [2.609, 1.931, 22.865], [10.415, 5.452, 20.512], [6.508, 5.492, 19.074], [7.367, 3.465, 17.293], [0.13, 7.184, 24.622], [8.189, 3.681, 24.676], [4.082, 8.93, 24.253], [6.746, 7.181, 23.154], [3.822, 5.398, 18.846], [0.082, 5.437, 22.665], [2.564, 0.174, 19.482], [7.857, 1.931, 22.866], [8.114, 0.562, 17.308], [9.01, 10.044, 14.8], [7.694, 3.755, 19.348], [1.497, 3.681, 23.148], [5.105, 8.91, 20.553], [8.188, 7.18, 24.679], [5.378, 0.183, 24.626], [7.858, 5.432, 22.865], [6.468, 8.869, 18.98], [5.1, 1.931, 20.542], [7.86, 8.93, 22.866], [5.378, 3.683, 24.628], [4.081, 5.43, 24.254], [3.949, 7.15, 20.732], [1.262, 3.687, 20.92], [4.082, 1.93, 24.255], [7.698, 0.037, 19.31], [6.495, 7.211, 20.988], [0.082, 8.935, 22.665], [5.331, 5.436, 22.671], [1.259, 8.971, 19.049], [0.129, 3.682, 24.62], [2.936, 3.682, 24.676], [3.968, 0.197, 20.911], [9.097, 5.531, 18.771], [10.401, 2.027, 20.503], [6.432, 3.743, 21.01], [6.746, 0.18, 23.154], [8.977, 8.871, 19.004], [9.201, 3.764, 20.76], [4.222, 8.313, 15.111], [2.937, 0.181, 24.677], [2.529, 7.217, 19.251], [0.082, 1.936, 22.663], [2.61, 8.931, 22.862], [1.227, 0.169, 21.039], [9.333, 5.431, 24.25], [6.745, 3.681, 23.154], [5.33, 1.936, 22.67], [5.056, 5.406, 20.545], [7.843, 6.931, 16.942], [2.936, 7.181, 24.675], [10.38, 8.94, 20.516], [2.609, 5.431, 22.864], [6.475, 9.25, 11.65], [5.281, 8.705, 13.142], [3.932, 3.659, 20.68], [2.956, 5.74, 14.831], [6.694, 1.891, 19.298], [2.539, 7.526, 15.334], [8.594, 8.674, 10.091], [5.398, 6.165, 16.966], [9.35, 4.459, 16.014], [3.776, 1.834, 18.919], [7.37, 1.742, 15.159], [1.305, 5.46, 19.048], [1.304, 1.841, 19.085], [8.826, 2.415, 16.761], [2.453, 2.424, 15.624], [9.558, 6.189, 16.626], [4.858, 5.898, 11.22], [7.794, 4.285, 13.751], [8.878, 10.267, 12.163], [7.254, 10.412, 15.532], [9.711, 6.472, 14.432], [3.739, 9.006, 19.018]]}, "structure_after_r2SCAN": {"cell_angstrom": [10.5, 10.5, 30.0], "elements": "O O Si Si O O O O O Si O O O Si Si Si O O Si O Si O O Si O Si O Si O O O O O O O Si Si O Si O Si Si Si O O O Si Si O Si O O O O Si O O Si O O O O O O Si O O O O O Si O Hf O O O O Hf Hf Hf O O O O O Hf O Hf O Hf O O O O Hf Hf O O Hf O O O Hf Hf Hf O O O O Hf O O Hf O O Hf Hf O O O O O O O O Hf O Hf O O O O Hf O O O Hf Hf O Hf O O Hf O O Te O O O Te O Sr O O O O O Te Te Te O Sr O Te O O", "tags": "0101110001010011111010110011101101100000001000010100000110111011010100112212122211112121211122221212111212221122211211221221111211121221222112121111111111111111111111", "positions_angstrom": [[4.548, 9.423, 6.363], [9.701, 3.356, 9.526], [1.286, 8.733, 8.972], [0.766, 3.002, 9.689], [4.475, 3.986, 12.844], [3.678, 0.59, 10.485], [8.358, 1.677, 8.533], [8.595, 7.397, 7.826], [8.01, 4.345, 7.638], [5.083, 6.965, 10.043], [7.079, 8.586, 5.873], [10.098, 2.678, 13.056], [4.397, 6.359, 8.75], [4.321, 5.8, 7.253], [3.37, 9.561, 10.878], [5.173, 4.334, 11.435], [6.662, 7.028, 9.719], [8.647, 7.599, 12.525], [10.139, 7.063, 12.95], [0.946, 1.65, 8.515], [8.226, 7.218, 9.378], [2.76, 8.645, 8.284], [5.983, 1.359, 9.783], [10.576, 9.961, 13.234], [8.089, 6.135, 5.647], [7.242, 4.876, 6.294], [4.445, 8.43, 10.363], [4.433, 1.861, 9.816], [3.637, 9.452, 12.512], [6.336, 0.711, 5.391], [1.804, 9.26, 10.445], [6.708, 4.146, 11.4], [6.229, 2.314, 7.43], [4.642, 2.642, 15.095], [9.426, 2.055, 18.231], [0.662, 1.818, 6.904], [0.393, 9.435, 6.297], [3.767, 2.085, 8.365], [6.037, 2.273, 5.833], [2.039, 2.406, 6.328], [8.977, 3.139, 8.102], [6.831, 1.205, 8.431], [1.016, 2.158, 12.67], [0.237, 0.528, 5.998], [6.647, 10.227, 7.81], [4.456, 2.57, 5.692], [3.451, 2.866, 6.948], [8.273, 8.963, 11.672], [1.895, 8.942, 5.856], [0.223, 5.978, 10.097], [9.952, 2.892, 6.819], [6.951, 3.549, 5.321], [3.434, 4.455, 7.23], [9.718, 8.455, 5.704], [8.378, 7.651, 6.239], [6.28, 4.756, 14.678], [1.168, 4.679, 9.663], [3.227, 8.516, 6.71], [1.241, 0.496, 12.839], [2.357, 3.102, 16.567], [2.17, 2.732, 13.76], [3.613, 6.975, 6.383], [4.312, 3.307, 10.487], [5.598, 10.096, 14.385], [6.135, 9.835, 6.313], [9.092, 5.952, 9.926], [0.512, 7.299, 9.149], [0.57, 8.387, 13.251], [0.296, 9.447, 7.91], [5.799, 5.492, 6.687], [4.873, 4.118, 14.38], [1.376, 2.465, 11.083], [1.642, -0.167, 22.68], [5.476, 8.587, 22.201], [9.383, 6.795, 20.362], [0.273, -0.163, 24.153], [1.396, 6.845, 20.483], [9.479, 1.582, 23.78], [1.641, 6.833, 22.679], [9.479, 8.581, 23.783], [2.376, 6.886, 16.649], [9.372, -0.017, 20.056], [6.627, -0.299, 20.498], [0.383, 6.26, 11.723], [5.522, 6.836, 24.159], [2.679, 3.319, 18.694], [8.333, -0.168, 24.208], [7.965, 6.877, 18.938], [2.754, 1.583, 22.396], [10.579, 5.086, 20.076], [6.682, 5.154, 18.614], [7.645, 3.184, 16.817], [0.274, 6.836, 24.153], [8.333, 3.333, 24.207], [4.226, 8.581, 23.784], [6.89, 6.833, 22.685], [3.978, 5.154, 18.349], [0.226, 5.089, 22.196], [2.716, -0.183, 19.007], [8.002, 1.583, 22.397], [8.037, 0.125, 16.728], [9.996, 10.309, 14.752], [7.838, 3.398, 18.891], [1.641, 3.333, 22.679], [5.237, 8.552, 20.082], [8.333, 6.832, 24.21], [5.522, -0.165, 24.158], [8.002, 5.084, 22.396], [6.605, 8.486, 18.512], [5.265, 1.569, 20.058], [8.004, 8.582, 22.397], [5.522, 3.335, 24.159], [4.226, 5.082, 23.785], [4.085, 6.811, 20.292], [1.409, 3.335, 20.478], [4.226, 1.582, 23.786], [7.82, -0.319, 18.78], [6.631, 6.862, 20.537], [0.227, 8.587, 22.196], [5.476, 5.088, 22.202], [1.398, 8.643, 18.616], [0.273, 3.334, 24.151], [3.081, 3.334, 24.207], [4.105, -0.173, 20.432], [9.28, 5.195, 18.351], [10.563, 1.67, 20.041], [6.572, 3.39, 20.539], [6.891, -0.168, 22.686], [9.121, 8.522, 18.547], [9.339, 3.406, 20.291], [4.206, 7.775, 14.908], [3.081, -0.168, 24.208], [2.658, 6.858, 18.795], [0.226, 1.588, 22.194], [2.755, 8.583, 22.393], [1.366, -0.16, 20.569], [9.478, 5.083, 23.781], [6.89, 3.333, 22.685], [5.475, 1.588, 22.201], [5.208, 5.082, 20.063], [8.093, 6.662, 16.585], [3.08, 6.833, 24.206], [10.513, 8.62, 20.056], [2.754, 5.083, 22.395], [6.779, 9.453, 12.01], [5.292, 8.729, 13.218], [4.097, 3.324, 20.161], [3.722, 5.086, 15.145], [6.858, 1.559, 18.814], [2.7, 6.672, 14.871], [8.592, 8.63, 10.123], [5.676, 6.229, 16.549], [9.824, 4.124, 15.8], [3.96, 1.451, 18.445], [7.779, 1.571, 14.533], [1.45, 5.06, 18.587], [1.483, 1.515, 18.628], [9.168, 2.284, 16.295], [2.92, 1.883, 15.303], [9.809, 5.915, 16.398], [4.753, 5.931, 11.24], [8.157, 3.913, 13.19], [9.329, 10.09, 12.189], [7.949, 10.238, 14.829], [9.918, 6.149, 14.26], [3.879, 8.619, 18.514]]}, "run_times": ["melt and quench of 2 cells with the learned potential PET-MAD, 64 runs (166 atoms): 2,461 to 4,590 s each on 4 vCPUs (AMD EPYC, Intel Xeon).", "r²SCAN relaxation, 128 runs (166 atoms): 135 to 1,340 s each on 16 vCPUs (AMD EPYC, Intel Xeon).", "HSE06 single point, 3 runs (166 atoms): 553 to 999 s each on 16 vCPUs (AMD EPYC, Intel Xeon)."]}